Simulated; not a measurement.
{"formula": "Sr2RhPd4Sn3", "space_group": "P-4m2", "property": "relaxed structure and formation energy", "method": {"name": "r²SCAN", "program": "dft", "known_error": "On alloys and other crystals with few anions or none in our tests, it missed measured formation enthalpies by 0.05 eV per atom and volumes by 1.5% on average. Its competing phases and elements may have used any of our builds. Put on one zero, their energies agreed within 0.13 meV per atom in nine of ten, but about one magnetic run in fifty ended in another state."}, "notes": ["A learned potential took the relaxation's first steps, and DFT finished it. No distortion of lower symmetry was looked for, except any that an order of spins or orbitals brings, so the crystal may be unstable against one.", "The values with spin–orbit coupling rest on a further run, with no atom moved. All the others leave it out.", "The hull is built from a list of measured and predicted phases of these elements, in the same method. Most of those were relaxed by a learned potential and then loosely by DFT, which in a few left the potential's cell as it was.", "In our tests the cohesive energies of 22 transition metals missed by 0.4 eV per atom on average, and a compound carries its elements' errors in proportion.", "The states at the Fermi level are averaged over about 0.1 eV.", "A label such as Pd1 counts that element's sites, in the structure's order.", "Our list of phases has no other structure of this formula, so none was compared.", "r²SCAN puts grey tin, the reference for Sn, about 0.1 eV per atom too far below white tin, the metal (against the real difference in Mehl et al., arXiv:2010.07168). So a metal's formation energy can be about 0.1 eV too high for each Sn atom, as our fit to measured intermetallics also finds, with a wide scatter. That changes its energy above the hull only where elemental Sn is a competing phase."], "structure": {"cell": {"a": 4.386, "c": 11.428}, "sites": [["Sr", "2g", 0, 0.5, 0.2376], ["Rh", "1a", 0, 0, 0], ["Pd", "1c", 0.5, 0.5, 0.5], ["Pd", "1d", 0, 0, 0.5], ["Pd", "2g", 0, 0.5, 0.861], ["Sn", "1b", 0.5, 0.5, 0], ["Sn", "2g", 0, 0.5, 0.6302]], "relaxed_in": "r²SCAN", "before_relaxation": {"source": "a calculated one from the Alexandria database", "space_group": "P-4m2", "cell": {"a": 4.319, "c": 11.949}, "sites": [["Sr", "2g", 0, 0.5, 0.2337], ["Rh", "1a", 0, 0, 0], ["Pd", "1c", 0.5, 0.5, 0.5], ["Pd", "1d", 0, 0, 0.5], ["Pd", "2g", 0, 0.5, 0.856], ["Sn", "1b", 0.5, 0.5, 0], ["Sn", "2g", 0, 0.5, 0.6329]]}}, "values": {"formation_energy_eV_per_atom": -0.597, "energy_above_hull_meV_per_atom": 108, "cohesive_energy_eV_per_atom": 4.12, "band_gap_eV": 0.0, "states_at_fermi_level_per_eV_per_atom": 0.74, "unenhanced_sommerfeld_coefficient_mJ_per_K2_per_mol_of_atoms": 1.75, "density_g_per_cm3": 8.01, "volume_Å3_per_atom": 21.98, "magnetic_order": "none", "formation_energy_with_spin_orbit_eV_per_atom": -0.594, "band_gap_with_spin_orbit_eV": 0.0, "states_at_fermi_level_with_spin_orbit_per_eV_per_atom": 0.75, "dimensions_of_bonding": 3, "is_polar": false, "nearest_neighbours_Å": {"Pd–Sn": 2.64, "Rh–Pd": 2.71, "Sr–Pd": 3.3}, "neighbours": {"Sr": "8 Pd (4 at 3.30 and 4 at 3.71 Å), 6 Sn (4 at 3.45 and 2 at 3.49 Å) and 2 Rh at 3.49 Å", "Rh": "4 Pd at 2.71 Å, 4 Sn at 3.10 Å and 4 Sr at 3.49 Å [distorted cuboctahedron]", "Pd1 and Pd2": "4 Sn at 2.65 Å, 4 Pd at 3.10 Å and 4 Sr at 3.71 Å", "Pd3": "3 Sn (1 at 2.64 and 2 at 2.71 Å), 2 Rh at 2.71 Å and 4 Sr at 3.30 Å", "Sn1": "4 Pd at 2.71 Å, 4 Rh at 3.10 Å and 4 Sr at 3.49 Å [distorted cuboctahedron]", "Sn2": "5 Pd (1 at 2.64 and 4 at 2.65 Å) and 4 Sr at 3.45 Å"}, "lowest_mixture_of_other_formulas": [{"formula": "SrPd2Sn", "space_group": "Pnma", "share_of_atoms": 0.4, "formation_energy_eV_per_atom": -0.744, "structure_is_from": "Alexandria"}, {"formula": "SrPd4Sn2", "space_group": "I4/mcm", "share_of_atoms": 0.35, "formation_energy_eV_per_atom": -0.678, "structure_is_by_analogy": true}, {"formula": "SrRh2Sn2", "space_group": "P4/nmm", "share_of_atoms": 0.25, "formation_energy_eV_per_atom": -0.679, "structure_is_from": "OQMD"}], "energy_above_that_mixture_meV_per_atom": 108}, "notes_on_the_results": {"notes": ["The formation energy is relative to fcc Sr (ferromagnetic in r²SCAN, unlike the real metal; the moments lower that metal by about 8 meV per Sr atom), fcc Rh, fcc Pd (ferromagnetic in r²SCAN, unlike the real metal; the moments lower that metal by about 10 meV per Pd atom) and grey Sn.", "No lower state came from starting with parallel or opposed spins."]}, "run_times": {"relaxation_and_ground_state": ["The learned potential PET-MAD, first guess at the structure, which DFT may not use (10 atoms): 13 s on 4 vCPUs (Intel Xeon).", "r²SCAN single point, 8 runs: from 17 s (10 atoms, 144 k-points, light settings) to 82 s (20 atoms, 72 k-points, spin-polarised, light settings) on 4 vCPUs, summing to 4.6 min.", "r²SCAN single point (20 atoms, 72 k-points, spin-polarised, light settings): 22 s on 16 vCPUs (Intel Xeon).", "r²SCAN relaxation (10 atoms, 196 k-points, 6 steps): 14 s on 16 vCPUs (AMD EPYC).", "r²SCAN single point with band energies (10 atoms, 196 k-points, bands at 121 k-points): 11 s on 16 vCPUs (AMD EPYC).", "r²SCAN single point with density of states (10 atoms, 147 k-points, 1,176-point k-mesh for the density of states): 14 s on 16 vCPUs (Intel Xeon).", "r²SCAN+SOC single point with density of states (10 atoms, 147 k-points, 1,176-point k-mesh for the density of states): 39 s on 16 vCPUs (Intel Xeon).", "Together these used 46 vCPU-minutes."]}}